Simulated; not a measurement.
{"formula": "MnPt5", "space_group": "Cmmm", "property": "magnetic ground state among collinear orders", "method": {"name": "r²SCAN", "program": "dft", "known_error": "On metals of V to Ni other than oxides and halides in our tests, it told rightly whether a magnet has a net moment or is an antiferromagnet in 82 of 96, made strong magnets' net moments 14% too large on average, and gave moments to 13 of 22 that have no magnetic order. Its competing phases and elements may have used one too. Put on one zero, their energies agreed within 0.13 meV per atom in nine of ten, but about one magnetic run in fifty ended in another state."}, "notes": ["The moments are spins alone, and a site's is that within a sphere whose radius is about 0.4 of its atom's shortest bond.", "A label such as Pt1 counts that element's sites, in the structure's order.", "The values with spin–orbit coupling rest on a further run, with no atom moved and the spins started along c. All the others leave it out.", "The polarisation is averaged over about 0.1 eV.", "Moments that are too large can reverse the polarisation's sign, as they do in iron.", "In our tests r²SCAN made most magnetic metals' net moments too large, a few by over half. A weak moment can be several times too large, and even a large one may not be real."], "caution": "Some of these results are doubtful; see the notes after them.", "structure": {"cell": {"a": 3.907, "b": 11.85, "c": 3.913}, "sites": [["Mn", "2a", 0, 0, 0], ["Pt", "2c", 0.5, 0, 0.5], ["Pt", "4i", 0, 0.3394, 0], ["Pt", "4j", 0, 0.1672, 0.5]], "relaxed_in": "r²SCAN", "starting_structure": "a calculated one from the Alexandria database"}, "values": {"magnetic_order": "ferromagnetic", "kind_of_order_is_decided_in_this_method": true, "net_moment_μB_per_formula_unit": 5.18, "magnetisation_T": 0.67, "site_moments_μB": {"Mn": 4.09, "Pt1": 0.28, "Pt2": 0.2, "Pt3": 0.2}, "spin_polarisation_at_fermi_level_percent": 23, "with_spin_orbit": {"sizes_of_spin_moments_μB": {"Mn": 4.06, "Pt": 0.18}, "net_spin_moment_μB_per_formula_unit": 4.95}, "without_it_on_the_same_k_points": {"sizes_of_spin_moments_μB": {"Mn": 4.08, "Pt": 0.21}, "net_spin_moment_μB_per_formula_unit": 5.11}, "list_of_orders": [{"order": "parallel spins", "energy_meV_per_magnetic_atom": 0}, {"order": "spins opposed in half of the Mn–Mn pairs at 3.91 Å and none at 6.23 Å", "energy_meV_per_magnetic_atom": 9.2}, {"order": "spins opposed in none of the Mn–Mn pairs at 3.91 Å and all at 6.23 Å", "energy_meV_per_magnetic_atom": 12.5}, {"order": "spins opposed in 1/4 of the Mn–Mn pairs at 3.91 Å and 1/4 at 6.23 Å", "energy_meV_per_magnetic_atom": 20}, {"order": "spins opposed in all of the Mn–Mn pairs at 3.91 Å and half at 6.23 Å", "energy_meV_per_magnetic_atom": 70}]}, "ground_state": {"method": "r²SCAN", "program": "dft", "energy_above_hull_meV_per_atom": 0}, "notes_on_the_results": {"notes": ["By their coarse meshes of k-points, the list's energies can be several meV off.", "This is the lowest state found from seven collinear starts. The list's distances and energies, per Mn, are from rougher runs with fewer k-points, on the structure relaxed from parallel spins. With the full k-points, and relaxed only where that promised a gain, the best other state lies 4.6 meV per Mn higher. The list leaves out further states, from +24 up."]}}